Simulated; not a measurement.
{"formula": "Ni3Ge2", "space_group": "Pmma", "property": "optical response and colour of a metal", "method": {"name": "r²SCAN", "program": "dft", "known_error": "In our tests on 21 metals, its reflectance near 633 nm missed the measured one by 4 percentage points in the median, but by 19 to 28 in copper, TiN and AuAl₂, and in an earlier test by 38 in VN."}, "notes": ["The spectrum is that of independent particles, without local fields or spin–orbit coupling. The free electrons' damping isn't calculated, but taken as 0.1 eV. The transitions between bands are smeared by 0.1 eV, and their lifetimes, which would smooth peaks and dips, are left out.", "A reflectance is a flat surface's at normal incidence, and the colour is that of its mirror reflection in daylight. They and ε are means over polarisations. The film is free-standing and has that mean ε, and the sunlight is AM1.5G. The sphere is far smaller than the wavelength, and a value for a range is a mean over photon energy.", "The lowest plasmon is taken as the first energy at which ε₁ rises through zero with an ε₂ under 2, or under 5 if that zero is sharp. The strongest peak of energy loss can lie far higher. Over 8 eV ε₁ often grazes zero, so the plasmon can be many eV wide, and another zero could have counted. Its energy hasn't been tested against measurement."], "caution": "The crystal's structure or ground state is in some doubt; see the notes after the results.", "values": {"unscreened_plasma_energy_of_free_electrons_eV": 4.18, "least_unscreened_plasma_energy_over_polarisations_eV": 3.02, "polarisation_of_plasmon_and_onset": "along b", "lowest_plasmon_eV": 18.42, "interband_onset_eV": null, "reflectance_percent": {"450 nm": 41, "550 nm": 52, "633 nm": 58, "650 nm": 59}, "permittivity_at_633_nm": {"ε1": -5.0, "ε2": 15}, "interband_ε2": {"0.5 eV": 61, "0.75 eV": 43, "1 eV": 37, "1.25 eV": 35, "1.5 eV": 26, "2 eV": 15, "3 eV": 9.9, "5 eV": 13}, "plasmonic_quality_−ε1/ε2_at_633_nm": 0.33, "colour_CIELAB": {"L*": 77, "a*": 1, "b*": 11, "C*": 11}, "sunlight_absorbed_by_an_opaque_piece_percent": 41, "daylight_through_a_10_nm_film_percent": 33, "width_of_hyperbolic_range_eV": 0.0, "absorption_of_a_small_sphere_in_water_um2_per_um3": {"400 to 700 nm": 21, "700 to 1350 nm": 4.4}, "mean_interband_ε2_from_800_to_2500_nm": 39}, "structure": {"cell": {"a": 4.941, "b": 3.787, "c": 6.688}, "sites": [["Ni", "2a", 0, 0, 0], ["Ni", "2d", 0, 0.5, 0.5], ["Ni", "2e", 0.25, 0, 0.3291], ["Ge", "2e", 0.25, 0, 0.6796], ["Ge", "2f", 0.25, 0.5, 0.129]], "relaxed_in": "r²SCAN", "starting_structure": "a calculated one from the Open Quantum Materials Database"}, "ground_state": {"method": "r²SCAN", "program": "dft", "energy_above_hull_meV_per_atom": 10, "magnetic_order": "none"}, "notes_on_the_results": {"notes": ["The free electrons' plasma energy is 4.18 eV (3.9 along a, 5.3 along b and 3.0 along c). The plasmon is given for light polarised along b, where the crystal conducts best. That polarisation's ε₁ first rises through zero at 2.79 eV, but with an ε₂ of 8.8 that is too damped to count as a plasmon. The lowest zero that is sharp, or has little loss, is the plasmon at 18.42 eV.", "Up to 8 eV, the mean ε₂ of the transitions between bands has a local peak of 13 at 4.6 eV. For light polarised along b, the ε₂ of the transitions between bands is already over 1 at 0.3 eV, the lowest energy that is looked at, so no onset is given. A clear window, in which it stays under 1 just above the plasmon, is looked for only where the plasmon lies under 5 eV.", "At 633 nm, by axis, ε is −1.3 + 18i along a, −9.4 + 12i along b and −4.2 + 16i along c. Depending on the polarisation, it reflects 53% along a, 65% along b and 56% along c, a contrast of 12 points.", "The absorption of a small sphere of it in water has no strong, clear peak between 0.5 and 5 eV. The sphere's plasmon needs ε₁ near −3.5 and a small ε₂.", "From 0.85 eV to 1.48 eV, ε₁ is negative for one polarisation and positive for another, and that is the widest of several such stretches. But to count as hyperbolic it has to be larger in size than ε₂ in both, and no such range is 0.05 eV wide. Within that stretch it comes nearest at 1.13 eV, where ε is 16 + 28i along a, −25 + 43i along b and −11 + 43i along c.", "The remaining notes are on the crystal's structure and ground state.", "The crystal lies 10 meV per atom above another structure of this formula, one built by analogy with a form of Ni₃Sn₂, in space group Pnma."]}, "run_times": {"this_property": ["r²SCAN single point with independent-particle optics (10 atoms, 480 k-points, 71 empty bands): 45 min on 4 vCPUs (AMD EPYC)."]}}